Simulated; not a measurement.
{"formula": "MgCu6Al6", "space_group": "Immm", "property": "relaxed structure and formation energy", "method": {"name": "r²SCAN", "program": "dft", "known_error": "On alloys and other crystals with few anions or none in our tests, it missed measured formation enthalpies by 0.05 eV per atom and volumes by 1.5% on average. Its competing phases and elements may have used any of our builds. Put on one zero, their energies agreed within 0.13 meV per atom in nine of ten, but about one magnetic run in fifty ended in another state."}, "notes": ["A learned potential took the relaxation's first steps, and DFT finished it. No distortion of lower symmetry was looked for, except any that an order of spins or orbitals brings, so the crystal may be unstable against one.", "The hull is built from a list of measured and predicted phases of these elements, in the same method. Most of those were relaxed by a learned potential and then loosely by DFT, which in a few left the potential's cell as it was.", "In our tests the cohesive energies of 22 transition metals missed by 0.4 eV per atom on average, and a compound carries its elements' errors in proportion.", "The states at the Fermi level are averaged over about 0.1 eV.", "A label such as Cu1 counts that element's sites, in the structure's order.", "The formation energy is relative to hcp Mg, fcc Cu and fcc Al.", "Our list of phases has no other structure of this formula, so none was compared."], "structure": {"cell": {"a": 4.979, "b": 8.438, "c": 8.598}, "sites": [["Mg", "2a", 0, 0, 0], ["Cu", "4h", 0, 0.266, 0.5], ["Cu", "8k", 0.25, 0.25, 0.25], ["Al", "4g", 0, 0.3454, 0], ["Al", "4i", 0, 0, 0.3466], ["Al", "4j", 0.5, 0, 0.1933]], "relaxed_in": "r²SCAN", "before_relaxation": {"source": "a calculated one from the Alexandria database", "space_group": "Immm", "cell": {"a": 5.062, "b": 8.494, "c": 8.679}, "sites": [["Mg", "2a", 0, 0, 0], ["Cu", "4h", 0, 0.2661, 0.5], ["Cu", "8k", 0.25, 0.25, 0.25], ["Al", "4g", 0, 0.3461, 0], ["Al", "4i", 0, 0, 0.3472], ["Al", "4j", 0.5, 0, 0.1953]]}}, "values": {"formation_energy_eV_per_atom": -0.22, "energy_above_hull_meV_per_atom": 23, "cohesive_energy_eV_per_atom": 3.81, "band_gap_eV": 0.0, "states_at_fermi_level_per_eV_per_atom": 0.28, "unenhanced_sommerfeld_coefficient_mJ_per_K2_per_mol_of_atoms": 0.66, "density_g_per_cm3": 5.22, "volume_Å3_per_atom": 13.89, "magnetic_order": "none", "dimensions_of_bonding": 3, "is_polar": false, "nearest_neighbours_Å": {"Cu–Cu": 2.49, "Cu–Al": 2.5, "Al–Al": 2.61, "Mg–Al": 2.91}, "neighbours": {"Mg": "8 Al (2 at 2.91, 2 at 2.98 and 4 at 2.99 Å) and 12 Cu (4 at 3.18 and 8 at 3.26 Å)", "Cu1": "4 Cu at 2.49 Å, 6 Al (2 at 2.58, 2 at 2.60 and 2 at 2.66 Å) and 2 Mg at 3.18 Å [distorted icosahedron]", "Cu2": "4 Cu at 2.49 Å, 6 Al (2 at 2.50, 2 at 2.59 and 2 at 2.61 Å) and 2 Mg at 3.26 Å [distorted icosahedron]", "Al1": "7 Al (1 at 2.61, 2 at 2.94 and 4 at 3.10 Å), 6 Cu (4 at 2.61 and 2 at 2.66 Å) and 1 Mg at 2.91 Å", "Al2": "6 Cu (4 at 2.59 and 2 at 2.60 Å), 7 Al (1 at 2.64, 2 at 2.82 and 4 at 3.10 Å) and 1 Mg at 2.98 Å", "Al3": "6 Cu (4 at 2.50 and 2 at 2.58 Å), 4 Al (2 at 2.82 and 2 at 2.94 Å) and 2 Mg at 2.99 Å"}, "lowest_mixture_of_other_formulas": [{"formula": "Mg2Cu6Al5", "space_group": "Pm-3", "share_of_atoms": 0.5, "formation_energy_eV_per_atom": -0.255, "structure_is_from": "the Materials Project"}, {"formula": "CuAl", "space_group": "C2/m", "share_of_atoms": 0.385, "formation_energy_eV_per_atom": -0.238, "structure_is_from": "the Materials Project"}, {"formula": "CuAl2", "space_group": "Fm-3m", "share_of_atoms": 0.115, "formation_energy_eV_per_atom": -0.211, "structure_is_from": "the Materials Project"}], "energy_above_that_mixture_meV_per_atom": 23}, "notes_on_the_results": {"notes": ["The relaxed crystal is itself among the listed phases, one from Alexandria.", "No lower state came from starting with parallel spins."]}, "run_times": {"relaxation_and_ground_state": ["The learned potential PET-MAD, first guess at the structure, which DFT may not use (13 atoms): 15 s on 4 vCPUs (AMD EPYC).", "r²SCAN single point, 4 runs (13 atoms): from 7 s (180 k-points, light settings) to 12 s (180 k-points, spin-polarised, light settings) on 4 vCPUs, summing to 37 s.", "r²SCAN single point (13 atoms, 500 k-points): 7 s on 16 vCPUs (Intel Xeon 6975P-C).", "r²SCAN relaxation (13 atoms, 256 k-points, 5 steps): 18 s on 4 vCPUs (AMD EPYC 9R45).", "r²SCAN relaxation (13 atoms, 500 k-points, 4 steps): 3 s on one H100 GPU.", "r²SCAN single point with band energies (13 atoms, 256 k-points, bands at 228 k-points): 23 s on 4 vCPUs (AMD EPYC).", "Together these used 8.1 vCPU-minutes and 3 s of an H100."]}}